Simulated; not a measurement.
{"formula": "Rb5CoO2Se", "space_group": "P4/mmm", "property": "relaxed structure and formation energy", "method": {"name": "r²SCAN+rVV10", "program": "dft"}, "notes": ["A learned potential took the relaxation's first steps, and DFT finished it. No distortion of lower symmetry was looked for, except any that an order of spins or orbitals brings, so the crystal may be unstable against one.", "The hull is built from a list of measured and predicted phases of these elements, in the same method. Most of those were relaxed by a learned potential and then loosely by DFT, which in a few left the potential's cell as it was.", "In our tests the cohesive energies of 22 transition metals missed by 0.4 eV per atom on average, and a compound carries its elements' errors in proportion.", "A label such as Rb1 counts that element's sites, in the structure's order.", "Our list of phases has no other structure of this formula, so none was compared.", "Its gap is called direct or indirect in the zone of the magnetic cell, which is twice as large as the crystal's primitive cell and folds its bands.", "Without a U, the gap in r²SCAN+rVV10 of a compound with moments on an open d shell can be several times too narrow.", "r²SCAN+rVV10 can choose the wrong magnetic order, or give one to a crystal that really has none."], "structure": {"cell": {"a": 5.531, "c": 8.994}, "sites": [["Rb", "1a", 0, 0, 0], ["Rb", "4i", 0, 0.5, 0.2645], ["Co", "1b", 0, 0, 0.5], ["O", "2g", 0, 0, 0.3072], ["Se", "1c", 0.5, 0.5, 0]], "relaxed_in": "r²SCAN+rVV10", "before_relaxation": {"source": "a calculated one from the Alexandria database", "space_group": "P4/mmm", "cell": {"a": 5.662, "c": 9.161}, "sites": [["Rb", "1a", 0, 0, 0], ["Rb", "4i", 0, 0.5, 0.2647], ["Co", "1b", 0, 0, 0.5], ["O", "2g", 0, 0, 0.3069], ["Se", "1c", 0.5, 0.5, 0]]}}, "values": {"formation_energy_eV_per_atom": -1.23, "energy_above_hull_meV_per_atom": 0, "cohesive_energy_eV_per_atom": 3.18, "band_gap_eV": 0.65, "gap_is_direct": true, "least_direct_gap_eV": 0.65, "density_g_per_cm3": 3.6, "volume_Å3_per_atom": 30.57, "magnetic_order": "antiferromagnetic", "kind_of_order_is_decided_in_this_method": true, "net_moment_μB_per_formula_unit": 0.0, "dimensions_of_bonding": 3, "is_polar": false, "nearest_neighbours_Å": {"Co–O": 1.73, "Rb–O": 2.76, "Rb–Se": 3.65}, "neighbours": {"Rb1": "2 O at 2.76 Å (180° apart), 8 Rb at 3.65 Å and 4 Se at 3.91 Å [RbO₂Se₄ octahedron, uneven bonds]", "Rb2": "2 O at 2.79 Å (164° apart), 2 Co at 3.48 Å, 2 Rb at 3.65 Å and 2 Se at 3.65 Å", "Co": "2 O at 1.73 Å (180° apart)", "O": "1 Co at 1.73 Å and 5 Rb (1 at 2.76 and 4 at 2.79 Å) [OCoRb₅ octahedron, angles 82 to 98°]", "Se": "12 Rb (8 at 3.65 and 4 at 3.91 Å) [SeRb₁₂ cuboctahedron]"}, "lowest_mixture_of_other_formulas": [{"formula": "Rb3CoO2", "space_group": "Pnma", "share_of_atoms": 0.667, "formation_energy_eV_per_atom": -1.195, "structure_is_from": "the Materials Project"}, {"formula": "Rb2Se", "space_group": "Pnma", "share_of_atoms": 0.333, "formation_energy_eV_per_atom": -1.264, "structure_is_by_analogy": true}], "energy_above_that_mixture_meV_per_atom": -12}, "notes_on_the_results": {"notes": ["The formation energy is relative to bcc Rb, ferromagnetic fcc Co (lower in r²SCAN+rVV10 than its usual form), O₂ molecules and trigonal Se.", "The Rb₂Se in the mixture lies 3 meV per atom below a measured form, which is in space group Fm-3m (COD 1535077).", "The relaxed crystal is itself among the listed phases, one from Alexandria."], "on_the_method": {"known_error": "On compounds with a large volume per atom in our tests, it missed measured formation enthalpies by 0.06 eV per atom and volumes by 1.7% on average. Its competing phases and elements may have used any of our builds. Put on one zero, their energies agreed within 0.13 meV per atom in nine of ten, but about one magnetic run in fifty ended in another state."}}, "run_times": {"relaxation_and_ground_state": ["The learned potential PET-OMat, first guess at the structure, which DFT may not use (9 atoms): 6 s on 4 vCPUs (AMD EPYC).", "r²SCAN+rVV10 single point, 7 runs: from 9 s (9 atoms, 36 k-points, spin-polarised) to 25 s (9 atoms, 150 k-points, spin-polarised) on 4 vCPUs (Intel Xeon), summing to 1.9 min.", "r²SCAN+rVV10 single point, 4 runs (spin-polarised): from 6 s to 19 s (both of those: 18 atoms, 32 k-points, light settings) on 16 vCPUs, summing to 47 s.", "r²SCAN+rVV10 relaxation (9 atoms, 64 k-points, spin-polarised, 5 steps): 9 s on 16 vCPUs (Intel Xeon).", "r²SCAN+rVV10 single point with band energies, 2 runs (18 atoms, 75 k-points, spin-polarised): 7 s (bands at 12 k-points) and 25 s (bands at 39 k-points) on 16 vCPUs.", "Together these used 31 vCPU-minutes."]}}